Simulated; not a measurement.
{"formula": "LiSr3IrO6", "space_group": "C2/c", "property": "effective masses", "method": {"name": "r²SCAN without spin–orbit coupling or phonons, as the bare bands' conductivity masses, averaged over each edge's carriers at 300 K", "program": "The DFT code and BoltzTraP2 26.3.1", "known_error": "We have no test on magnets or on bands as narrow as its electrons' and holes', whose masses depend strongly on the functional, and whose real carriers often hop as small polarons."}, "notes": ["A carrier's mass is the harmonic mean over directions.", "The distance to the next band is the least at one k-point, among the states within 0.1 eV of the edge.", "Spin–orbit coupling on its heavy atoms can change the masses markedly.", "The moments are held in their order, which a real crystal may have lost at 300 K. Another order, even of nearly the same energy, can halve or double a heavy mass.", "The remaining notes are on the crystal's structure and ground state.", "The magnetic orders were compared without spin–orbit coupling, which is strong on Ir, and can change which is lowest.", "r²SCAN can choose the wrong magnetic order, or give one to a crystal that really has none."], "caution": "Some of these results are doubtful; see the notes after them.", "values": {"electron_mass_mₑ": 19, "electron_masses_by_direction_mₑ": {"along b": 16, "at 7° from the normal to the ab plane": 19, "at 7° from a": 24}, "electron_density_of_states_mass_mₑ": 11, "effective_density_of_conduction_states_at_300_K_per_cm3": 9e+20, "distance_to_the_next_conduction_band_of_its_spin_eV": 0.0, "hole_mass_mₑ": 13, "hole_masses_by_direction_mₑ": {"along b": 7.0, "at 23° from the normal to the ab plane": 14, "at 12° from [10−1]": 40}, "hole_density_of_states_mass_mₑ": 15, "effective_density_of_valence_states_at_300_K_per_cm3": 1.4e+21, "distance_to_the_next_valence_band_of_its_spin_eV": 0.0}, "structure": {"cell": {"a": 9.163, "b": 9.646, "c": 6.757, "beta": 92.5}, "sites": [["Li", "4e", 0, 0.7391, 0.25], ["Sr", "4e", 0, 0.3924, 0.25], ["Sr", "8f", 0.1842, 0.0713, 0.3934], ["Ir", "4c", 0.25, 0.25, 0], ["O", "8f", 0.0721, 0.1524, 0.0553], ["O", "8f", 0.1297, 0.4138, 0.9137], ["O", "8f", 0.2264, 0.1843, 0.7184]], "relaxed_in": "r²SCAN", "starting_structure": "a calculated one from the Materials Project"}, "ground_state": {"method": "r²SCAN", "program": "dft", "energy_above_hull_meV_per_atom": 0, "magnetic_order": "antiferromagnetic"}, "notes_on_the_results": {"notes": ["The gap of these bands, 0.37 eV, is well under HSE06's, 1.58, but HSE06 can overstate the gaps of such compounds, so either may be the nearer.", "The real crystal may be a metal, without these band edges.", "The magnetic cell is twice as large as the crystal's primitive cell. That folds the bands, so the next band can be the same one, brought from another wavevector.", "The remaining notes are on the crystal's structure and ground state.", "The crystal's relaxation began in space group R-3c with 22 atoms in the primitive cell, and didn't keep that symmetry.", "Against the structure on which the magnetic orders were first compared, the lowest one's relaxation strains the crystal by up to 1.3% and shifts atoms by up to 0.11 Å.", "The ground state's band edges weren't searched for again with spin–orbit coupling, so its gap with that may be too wide.", "Without a U, the gap in r²SCAN of a compound with moments on an open d shell can be several times too narrow.", "By the formula's charges, its Ir has four 5d electrons, and in an octahedron spin–orbit coupling usually leaves such an ion with no moment (J = 0). So the real crystal may well have no moments on Ir, and no order of them. In our tests K₂OsBr₆ and Ba₂YIrO₆ kept their moments even with the coupling, though both are really non-magnetic (Warzanowski et al., doi:10.1103/PhysRevB.108.125120, 2023; and Hammerath et al., arXiv:1707.06027, 2017)."]}, "run_times": {"this_property": ["r²SCAN single point with band energies, 6 runs (44 atoms, 250 k-points, spin-polarised): from 70 s (bands at 1 k-point) to 4.3 min (bands at 320 k-points) on 16 vCPUs (AMD EPYC), summing to 16 min.", "BoltzTraP2, band interpolation and Boltzmann transport (44 atoms, 16 bands, 291 irreducible k-points): 4 s on 4 vCPUs (AMD EPYC).", "Together these used 4.2 vCPU-hours."]}}